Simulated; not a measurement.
{"formula": "SnW3(PO4)6", "space_group": "P1", "property": "Mössbauer parameters", "of": {"nucleus": "119Sn"}, "method": {"name": "r²SCAN", "program": "dft", "known_error": "In our tests its isomer shifts missed 27 measured ones by 0.12 mm/s on average, and its splittings were typically a quarter off, and too large for tin(II)."}, "notes": ["The parameters are for atoms at rest. Velocities are for the γ ray of 23.87 keV. They are calculated without the U, on the structure and in the magnetic order that r²SCAN+U gave. The splitting has the sign of eQVzz, for the excited level's tabulated quadrupole moment Q of −132 mb (Stone, IAEA, INDC(NDS)-0833, 2021).", "The hyperfine field rests on the calculated magnetic order, leaves out its orbital and dipolar parts, and isn't given as a value. At Sb in Pd₂MnSb it was 15% too large (Phys. Rev. C 13, OSTI 7362589).", "The isomer shift is against CaSnO₃ or SnO₂, from the density at the nucleus by a straight line that is fitted to the measured shifts of 27 sites. How well it ranks similar crystals hasn't been tested.", "Spin–orbit coupling is left out, which can move the gradients at and beside Sn and W. In our tests it moved some heavy elements' by next to nothing, and Bi's in Bi₂Se₃ by over half.", "The gradients are those of the magnetic state, whose order, uneven filling of the orbitals or slight distortion can give a site a gradient or an asymmetry that the structure's symmetry forbids.", "The remaining notes are on the crystal's structure and ground state.", "The gap in r²SCAN+U may be too narrow, but a U on Mo or W can also open a gap in a crystal that is really a metal.", "The magnetic orders were compared without spin–orbit coupling, which is strong on W, and can change which is lowest.", "r²SCAN+U can choose the wrong magnetic order, or give one to a crystal that really has none.", "With a U, an order of the d orbitals can distort a crystal far more than it really does."], "caution": "The crystal's structure or ground state is in some doubt; see the notes after the results.", "structure": {"cell": {"a": 8.566, "b": 8.582, "c": 8.921, "alpha": 118.7, "beta": 90.19, "gamma": 119.73}, "sites": [["Sn", "1a", 0, 0, 0], ["W", "1a", 0.2922, 0.5876, 0.8714], ["W", "1a", 0.5013, 0.9992, 0.5053], ["W", "1a", 0.7828, 0.5795, 0.3591], ["P", "1a", 0.1051, 0.7911, 0.1826], ["P", "1a", 0.1808, 0.7939, 0.686], ["P", "1a", 0.3916, 0.5062, 0.1889], ["P", "1a", 0.6162, 0.508, 0.6873], ["P", "1a", 0.6749, 0.0721, 0.1796], ["P", "1a", 0.8945, 0.0743, 0.6809], ["O", "1a", 0.0192, 0.6751, 0.5205], ["O", "1a", 0.0891, 0.274, 0.7309], ["O", "1a", 0.1206, 0.968, 0.1692], ["O", "1a", 0.1419, 0.6496, 0.0135], ["O", "1a", 0.1767, 0.9601, 0.8554], ["O", "1a", 0.1854, 0.6267, 0.7033], ["O", "1a", 0.1948, 0.3221, 0.153], ["O", "1a", 0.2626, 0.8986, 0.3502], ["O", "1a", 0.3688, 0.9243, 0.6551], ["O", "1a", 0.3964, 0.5583, 0.0464], ["O", "1a", 0.4482, 0.7078, 0.3734], ["O", "1a", 0.4565, 0.5422, 0.7436], ["O", "1a", 0.4941, 0.9029, 0.016], ["O", "1a", 0.542, 0.4613, 0.1926], ["O", "1a", 0.5501, 0.2879, 0.6485], ["O", "1a", 0.6265, 0.0624, 0.3448], ["O", "1a", 0.6277, 0.5121, 0.5212], ["O", "1a", 0.739, 0.2902, 0.2188], ["O", "1a", 0.7453, 0.1202, 0.6626], ["O", "1a", 0.7992, 0.6759, 0.845], ["O", "1a", 0.8282, 0.0309, 0.1515], ["O", "1a", 0.8614, 0.8857, 0.4995], ["O", "1a", 0.8774, 0.029, 0.8277], ["O", "1a", 0.9148, 0.6399, 0.183]], "relaxed_in": "r²SCAN+U (U = 3 eV on W)", "starting_structure": "a calculated one from the Materials Project"}, "values": {"sites": {"Sn": {"isomer_shift_mm_per_s": -0.34, "quadrupole_splitting_mm_per_s": -0.12, "Vzz_1e21_V_per_m2": 1.44, "asymmetry": 0.07, "Vzz_axis": "at 77° to its shortest bond (to O)", "contact_hyperfine_field_T": null}}}, "ground_state": {"method": "r²SCAN+U", "program": "dft", "energy_above_hull_meV_per_atom": 5, "magnetic_order": "ferromagnetic"}, "notes_on_the_results": {"notes": ["At Sn the calculation gives a contact hyperfine field of +6.2 T, counted as positive along the crystal's net spin moment.", "By Löwdin's projections, Sn's valence shell holds 0.74 s and 1.36 p electrons, of which the p orbital along the axis of Vzz holds 0.45 electrons, and the two across it 0.45 each on average. These counts move charge from anions to cations, so they compare only between sites with like neighbours, and to about 0.03 electron. In our tests an imbalance of under 0.2 electron followed the gradient poorly. In a few test crystals an s electron was worth about +3.6 mm/s of shift, and a p electron −0.4.", "The remaining notes are on the crystal's structure and ground state.", "The crystal's relaxation began in space group R3 with 34 atoms in the primitive cell, and didn't keep that symmetry.", "The electrons with a U may settle in several states, and this is the lowest that a search found in this cell."]}, "run_times": {"this_property": ["r²SCAN single point, 3 runs (34 atoms, spin-polarised): from 36 s (3×3×3 k-mesh) to 3.1 min (108 k-points) on 16 vCPUs (AMD EPYC), summing to 6.5 min.", "r²SCAN single point with electric field gradients (34 atoms, 108 k-points, spin-polarised): 2.5 min on 16 vCPUs (AMD EPYC).", "Together these used 2.4 vCPU-hours."]}}